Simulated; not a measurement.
{"formula": "BaCe2FeS5", "space_group": "I4/mcm", "property": "band gap and magnetic moments under pressure", "method": {"name": "r²SCAN, from cells of slightly less and more volume with the shape and atoms relaxed, at 0 K", "program": "dft", "known_error": "In our tests of r²SCAN on nine mostly stiff crystals without moments, the gap's dE/d ln V was on average 1.0 eV from the measured one and its dE/dP 7 meV per GPa, though a soft crystal's error per GPa can be many times that, and those tests say nothing of a magnet's slopes."}, "notes": ["The remaining notes are on the crystal's structure and ground state.", "r²SCAN leaves the 4f electron of trivalent Ce at the Fermi level, which can make an insulator a metal. A partly filled 4f shell has several states in r²SCAN, and a calculation can end in one that is up to 0.1 eV per atom above the lowest.", "Beside the open 4f shell of trivalent Ce, Eu or Yb, the gap in r²SCAN usually opens at the 4f levels, and was 4 to 8 times too narrow in our tests on five oxides.", "r²SCAN can choose the wrong magnetic order, or give one to a crystal that really has none."], "caution": "Some of these results are doubtful; see the notes after them.", "structure": {"cell": {"a": 7.925, "c": 13.558}, "sites": [["Ba", "4a", 0, 0, 0.25], ["Ce", "8h", 0.1622, 0.6622, 0], ["Fe", "4b", 0, 0.5, 0.25], ["S", "4c", 0, 0, 0], ["S", "16l", 0.149, 0.649, 0.3638]], "relaxed_in": "r²SCAN", "starting_structure": "a calculated one from the Materials Project"}, "values": {"gap_slope_with_pressure_meV_per_GPa": null, "gap_slope_with_log_volume_eV": null, "least_direct_gap_slope_with_log_volume_eV": null, "log_moment_slope_with_log_volume": null, "hydrostatic_bulk_modulus_GPa": null}, "ground_state": {"method": "r²SCAN", "program": "dft", "energy_above_hull_meV_per_atom": 6, "band_gap_eV": 0.35, "magnetic_order": "ferromagnetic", "kind_of_order_is_decided_in_this_method": false}, "notes_on_the_results": {"notes": ["Under pressure the cell's shape doesn't follow smoothly, so the numbers that follow may be far off, and don't count as results. With 1% less and more volume (steps of 0.01 in ln V), and the shape and atoms relaxed, in the same magnetic order, the pressure changes by +0.68 and −0.59 GPa, which is a bulk modulus of 63.3 GPa. Each 1% of volume changes a by 0.32% and c by 0.37%. The r²SCAN gap changes by −31 meV when squeezed and by +40 meV when stretched. Those make no single slope. The squeezed side alone gives a dE/d ln V of 3.07 eV and the stretched side 3.96, and neither counts as a result. The least direct gap changes by −16 meV when squeezed and by −39 meV when stretched. Those make no single slope. The squeezed side alone gives a dE/d ln V of 1.61 eV and the stretched side −3.90, and neither counts as a result. The integral of the spin density's size, which is 0.69 μB per atom, changes by +0.09% when squeezed and by +0.18% when stretched, but some spins turn over, so no slope is given.", "A small strain leads to a lower energy, so the structure may be unstable, and these results are for it with its symmetry kept.", "The remaining notes are on the crystal's structure and ground state.", "The magnetic order is undecided, since an order that lay near or below parallel spins in rougher runs has no final run on this structure.", "A distortion to a lower symmetry shifts atoms by up to 0.05 Å, which is averaged out in the structure that is given."]}, "run_times": {"this_property": ["r²SCAN relaxation in a fixed cell, with its SCF unconverged, 9 runs (18 atoms, 120 k-points, spin-polarised): 6.0 to 7.6 min each on 16 vCPUs (AMD EPYC), summing to 61 min.", "r²SCAN relaxation in a fixed cell, 9 runs (18 atoms, 120 k-points, spin-polarised): from 20 min (6 steps) to 31 min (9 steps) on 32 vCPUs (AMD EPYC), summing to 3.7 h.", "r²SCAN single point with band energies, 3 runs (18 atoms, 120 k-points, spin-polarised): from 8.8 min to 15 min (both of those: bands at 33 k-points) on 16 vCPUs (AMD EPYC), summing to 36 min.", "Together these used 143 vCPU-hours."]}}